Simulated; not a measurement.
{"formula": "Sc5Hf3N8", "space_group": "R-3m", "property": "surface energy and work function", "of": {"face": "(0 1 -1 2)", "terminations": ["Sc3HfN4, with Sc2Hf2N4 at 2.25 Å beneath it as cut", "Sc2Hf2N4, with Sc3HfN4 at 2.25 Å beneath it as cut"]}, "method": {"name": "r²SCAN on a slab", "program": "dft", "known_error": "In our r²SCAN tests, work functions were 0.2 eV too low on average and up to 0.7 (37 faces of 16 crystals), and five elements' mean surface energies within 21% of measurement; compounds' are untested."}, "notes": ["The surface stress is rough: in our test on one face of a metal, it went from 0.8 to 1.9 N/m with the mesh and the thickness.", "The slab's two sides differ, so its energy and stress are their means, and any pair of numbers is in the order of the terminations.", "The slab is bare and stoichiometric. A learned potential (PET-OMat) chose its cut and starting positions, from which r²SCAN relaxed it, with its middle held. A reconstruction may have been missed, and no other thickness was tried.", "The values leave out spin–orbit coupling."], "values": {"mean_surface_energy_J_per_m2": 1.56, "work_function_eV": [2.03, 1.98], "mean_tensile_surface_stress_averaged_over_directions_N_per_m": 3.3, "outer_atoms_move_out_from_slab_middle_A": [{"N": -0.02, "Sc": -0.06, "Hf": -0.1}, {"N": 0.01, "Hf": -0.11, "Sc": -0.07}]}, "structure": {"cell": {"a": 6.371, "c": 15.608}, "sites": [["Sc", "3a", 0, 0, 0], ["Sc", "3b", 0, 0, 0.5], ["Sc", "9d", 0.5, 0, 0.5], ["Hf", "9e", 0.5, 0, 0], ["N", "6c", 0, 0, 0.2516], ["N", "18h", 0.1652, 0.8348, 0.5848]], "relaxed_in": "r²SCAN", "starting_structure": "a calculated one from the Alexandria database", "slab": {"atoms": 48, "thickness_A": 13.5, "surface_cell": {"a": 6.37, "b": 6.37, "gamma": 90.0}}}, "ground_state": {"method": "r²SCAN", "program": "dft", "energy_above_hull_meV_per_atom": 0, "magnetic_order": "none"}, "notes_on_the_results": {"notes": ["The cut breaks 19.7 Sc–Hf (3.19 Å), 14.8 Sc–Sc (3.19 Å), 12.3 Sc–N (2.25 to 2.27 Å), 7.4 Hf–N (2.23 to 2.24 Å) and 4.9 Hf–Hf (3.19 Å) bonds per nm², for the two new faces together."]}, "run_times": {"this_property": ["The learned potential PET-OMat, first guess at the structure, which DFT may not use (16 atoms): 7 s on 4 vCPUs (Intel Xeon).", "The learned potential PET-OMat, screening and relaxations of candidate slabs, 3 runs (at most 112 atoms): from 30 s (1 face) to 81 s (13 faces) on 16 vCPUs, summing to 2.5 min.", "r²SCAN relaxation in a fixed cell (48 atoms, 36 k-points, cell with vacuum, 5 steps): 6 s on one H100 GPU.", "r²SCAN single point, 2 runs: 3.0 min (16 atoms, 1,215 k-points) and 4.6 min (48 atoms, 81 k-points, cell with vacuum) on 4 vCPUs (Intel Xeon 6975P-C).", "r²SCAN relaxation in a fixed cell, 2 runs (32 atoms, 36 k-points, cell with vacuum, 5 steps): 51 to 88 s each on 16 vCPUs (AMD EPYC).", "r²SCAN single point, 4 runs: from 28 s (16 atoms, 1,053 k-points) to 87 s (32 atoms, 81 k-points, cell with vacuum) on 16 vCPUs (AMD EPYC), summing to 3.6 min.", "Together these used 2.8 vCPU-hours and 6 s of an H100.", "These runs were for 3 cuts of its faces together."]}}